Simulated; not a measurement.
{"formula": "Cu2Mn3Cr(PO4)6", "space_group": "P1", "property": "orbital make-up of the electronic states", "method": {"name": "r²SCAN+U (U = 3 eV on Cu, 1.7 eV on Mn and 1 eV on Cr), with Löwdin's projections of the states", "program": "our DFT code", "known_error": "In our tests on eleven compounds of Cr to Ni, VASP's U, which acts on other orbitals than our DFT code's, gave the d states 1 to 9 points more of the valence edge, in one made the lowest empty state another band's, and moved the d states' centre up by up to 0.4 eV and the anion's p down by up to 0.6 in the five where those were compared, while another choice of orbitals often changes a share by 10 to 60% of itself."}, "notes": ["Our DFT code projects the states on free atoms' orbitals, made orthogonal by Löwdin's method, and our own script averages over energy, so counts and shares are approximate.", "A shell's centre is the mean energy of the middle 80% of its filled states, over all its element's atoms, and its marks are the means around their 10% and 90% points. Its count includes its share of the bonds, so a formally empty shell has one too.", "What a shell has below the lowest energy that is counted, as in the 2s bands of N, O and F, is left out, so its count can be short.", "Energies are from the valence-band top, and states are counted down to −12 eV. A shell may have gaps between its marks, so its centre is a mean and needn't be a level. Weight in a distant band can pull a mark far out, and the centre too.", "The U lowers the filled states of the shell that it acts on and raises the empty ones, so these figures depend on its size.", "The shares of the highest filled and the lowest empty state are means over any states that are degenerate with them. Those within 0.3 eV can differ, since a flatter band nearby can outweigh that state.", "The rest of the states lies in shells that aren't named, such as most elements' outer s, or in no orbital, as between the atoms. Most metals' empty p shells aren't projected on, so their neighbours' counts and shares take in part of that weight.", "The remaining notes are on the crystal's structure and ground state.", "In our tests on ten oxides and oxychlorides of divalent Cu, the gap in r²SCAN with a U missed measured ones by 0.4 eV on average, and was from 1.0 too narrow to 0.4 too wide.", "r²SCAN+U can choose the wrong magnetic order, or give one to a crystal that really has none.", "Where Cu is beyond divalent, the gap and the moments can be false: r²SCAN with a U gave both to LaCuO₃, whose films are paramagnetic metals (Wang et al., arXiv:2504.07369, 2025).", "With a U, an order of the d orbitals can distort a crystal far more than it really does."], "caution": "The crystal's structure or ground state is in some doubt; see the notes after the results.", "values": {"filled_shells": {"Cu 3d": {"electrons_per_atom": 9.1, "centre_eV": -4.42, "lower_mark_eV": -6.5, "upper_mark_eV": -2.5}, "Mn 3d": {"electrons_per_atom": 4.8, "centre_eV": -4.72, "lower_mark_eV": -7.6, "upper_mark_eV": -1.6}, "Cr 3d": {"electrons_per_atom": 4.0, "centre_eV": -2.39, "lower_mark_eV": -6.5, "upper_mark_eV": -0.2}, "P 3p": {"electrons_per_atom": 1.0, "centre_eV": -6.06, "lower_mark_eV": -7.8, "upper_mark_eV": -3.0}, "O 2p": {"electrons_per_atom": 5.0, "centre_eV": -3.9, "lower_mark_eV": -7.8, "upper_mark_eV": -1.3}}, "shares_within_0.3_eV_of_the_valence_band_top_percent": {"O 2p": 44, "Cr 3d": 28, "Mn 3d": 20, "P 3p": 1, "Cu 3d": 1, "the rest": 5}, "shares_within_0.3_eV_of_the_conduction_band_bottom_percent": {"Cu 3d": 67, "O 2p": 18, "Mn 3d": 8, "P 3p": 1, "the rest": 7}, "shares_of_the_highest_filled_state_percent": {"O 2p": 49, "Mn 3d": 43, "P 3p": 1, "Cu 3d": 1, "the rest": 6}, "shares_of_the_lowest_empty_state_percent": {"Cu 3d": 67, "O 2p": 14, "Mn 3d": 10, "P 3p": 1, "the rest": 8}, "other_spins_edge_below_the_valence_band_top_eV": 0.14, "other_spins_edge_above_the_conduction_band_bottom_eV": 0.4, "top_and_bottom_have_opposite_spins": false}, "structure": {"cell": {"a": 8.168, "b": 8.366, "c": 8.428, "alpha": 118.68, "beta": 91.1, "gamma": 118.82}, "sites": [["Cu", "1a", 0, 0, 0], ["Cu", "1a", 0.4989, 0.9954, 0.4906], ["Mn", "1a", 0.1369, 0.7115, 0.8514], ["Mn", "1a", 0.362, 0.2875, 0.6452], ["Mn", "1a", 0.8589, 0.2828, 0.1402], ["Cr", "1a", 0.6389, 0.7162, 0.3537], ["P", "1a", 0.0443, 0.7797, 0.2425], ["P", "1a", 0.2501, 0.5083, 0.4632], ["P", "1a", 0.4502, 0.212, 0.9634], ["P", "1a", 0.5505, 0.7917, 0.0357], ["P", "1a", 0.7468, 0.4865, 0.5305], ["P", "1a", 0.954, 0.2114, 0.7467], ["O", "1a", 0.0494, 0.8076, 0.0703], ["O", "1a", 0.0852, 0.3259, 0.2644], ["O", "1a", 0.1131, 0.1795, 0.6841], ["O", "1a", 0.186, 0.6312, 0.6206], ["O", "1a", 0.2452, 0.0223, 0.9431], ["O", "1a", 0.2491, 0.9491, 0.3952], ["O", "1a", 0.3117, 0.3834, 0.5019], ["O", "1a", 0.3828, 0.8108, 0.986], ["O", "1a", 0.4099, 0.6861, 0.4411], ["O", "1a", 0.4338, 0.1755, 0.765], ["O", "1a", 0.4796, 0.423, 0.1188], ["O", "1a", 0.5347, 0.5876, 0.8878], ["O", "1a", 0.5616, 0.8295, 0.2331], ["O", "1a", 0.5884, 0.3083, 0.5548], ["O", "1a", 0.6137, 0.1824, 0.0012], ["O", "1a", 0.682, 0.6091, 0.4947], ["O", "1a", 0.7513, 0.0335, 0.5857], ["O", "1a", 0.7554, 0.9822, 0.0571], ["O", "1a", 0.8079, 0.3617, 0.3705], ["O", "1a", 0.8897, 0.8164, 0.3111], ["O", "1a", 0.9144, 0.6704, 0.7278], ["O", "1a", 0.9432, 0.1821, 0.9171], ["O", "1a", 0.9938, 0.4335, 0.8062], ["O", "1a", 0.9981, 0.5536, 0.1768]], "relaxed_in": "r²SCAN+U (U = 3 eV on Cu, 1.7 eV on Mn and 1 eV on Cr)", "starting_structure": "a calculated one from the Alexandria database"}, "ground_state": {"method": "r²SCAN+U", "program": "our DFT code", "energy_above_hull_meV_per_atom": 47, "magnetic_order": "ferrimagnetic"}, "notes_on_the_results": {"notes": ["The remaining notes are on the crystal's structure and ground state.", "The crystal's relaxation began in space group R3 with 36 atoms in the primitive cell, and didn't keep that symmetry.", "The electrons with a U may settle in several states, and this is the lowest that a search found in this cell."]}, "run_times": {"this_property": ["Our DFT code, r²SCAN+U single point with density of states (36 atoms, 5×5×5 k-mesh, 576-point k-mesh for the density of states, spin-polarised): 14 min on 16 vCPUs (AMD EPYC)."]}}